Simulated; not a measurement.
{"formula": "CaLaAsS", "space_group": "R3m", "property": "Pockels effect", "method": {"name": "r²SCAN perturbation theory for χ⁽²⁾, the Raman tensors and the Born charges, and r²SCAN+rVV10 finite displacements for the vibrations at Γ, in a clamped cell at 0 K and at low optical frequency", "program": "The DFT code, with our own scripts for combining those by Veithen, Gonze and Ghosez's formula", "known_error": "In our tests on three crystals whose gaps in r²SCAN are under 1.5 eV, CdSe's r was 0.9 times the measured one, GaAs's 1.4 times, and CuCl's had the wrong sign."}, "notes": ["r is in Voigt's notation, with x along a and z along c. Symmetry gives the entries that aren't listed, and all change sign in the inverted crystal.", "Each largest value is over all polarisations of the light and directions of the field. The field's sense, which isn't given, is the one that makes r positive, and its parts' signs follow that.", "A field E changes the refractive index n by −n³rE/2."], "caution": "The crystal's structure or ground state is in some doubt; see the notes after the results.", "values": {"largest_r_pm_per_V": 4.6, "largest_n3r_pm_per_V": 90.0, "largest_n3r_over_the_permittivity_along_the_field_pm_per_V": 5.43, "of_the_largest_r": {"light_polarised": "along c", "field": "along c", "electrons_part_pm_per_V": 2.55, "ions_part_pm_per_V": 2.05, "clamped_permittivity_along_the_field": 16.6, "vibrations_that_give_most": [{"frequency_cm-1": 166, "part_pm_per_V": 4.58, "kinetic_energy": "48% on As, 36% on La and 13% on S"}, {"frequency_cm-1": 217, "part_pm_per_V": -1.6, "kinetic_energy": "72% on S and 20% on As"}, {"frequency_cm-1": 222, "part_pm_per_V": -0.92, "kinetic_energy": "76% on Ca and 14% on La"}]}, "r_pm_per_V": {"r33": -4.6, "r13": -2.28, "r22": -0.84, "r51": -0.38}, "electrons_parts_pm_per_V": {"r33": -2.55, "r13": 0.47, "r22": -1.31, "r51": 0.54}, "ions_parts_pm_per_V": {"r33": -2.05, "r13": -2.75, "r22": 0.47, "r51": -0.92}, "refractive_indices_for_light_polarised": {"across c": 2.907, "along c": 2.694}}, "structure": {"cell": {"a": 4.251, "c": 20.374}, "sites": [["Ca", "3a", 0, 0, 0], ["La", "3a", 0, 0, 0.4983], ["As", "3a", 0, 0, 0.7497], ["S", "3a", 0, 0, 0.2511]], "relaxed_in": "r²SCAN+rVV10", "starting_structure": "a calculated one from the Alexandria database"}, "ground_state": {"method": "r²SCAN+rVV10", "program": "dft", "energy_above_hull_meV_per_atom": 94, "magnetic_order": "none"}, "notes_on_the_results": {"notes": ["The electrons' response keeps r²SCAN's own gap, which is about 0.9 eV on its k-mesh, though a mesh can miss the band edges. The cell is clamped, as above its acoustic resonances, so the part that a piezoelectric strain adds is left out.", "The product n³r is largest for about the same light and field as r.", "The ratio of n³r to the clamped permittivity along the field is largest for about the same light and field as r.", "The remaining notes are on the crystal's structure and ground state.", "At its size, the gap in r²SCAN+rVV10 is typically 20 to 40% too narrow, by our tests, and can be under half the real one."]}, "run_times": {"this_property": ["r²SCAN DFPT Raman tensors and χ⁽²⁾ with their ground state (4 atoms, 6×6×6 k-mesh, 10×10×10 k-mesh for the density and further k-points of its own for the field's response): 2.7 min on 16 vCPUs (Intel Xeon).", "r²SCAN+rVV10 finite-difference Γ-point phonons with their ground state (4 atoms, 242 k-points): 24 s on 16 vCPUs (Intel Xeon).", "r²SCAN DFPT permittivity and Born charges with their ground state (4 atoms, 242 k-points, 512-point k-mesh for the density and further k-points of its own for the field's response): 1.9 min on 4 vCPUs (Intel Xeon).", "Together these used 57 vCPU-minutes."]}}